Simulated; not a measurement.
{"formula": "Nb2CS", "space_group": "P6_3/mmc", "property": "relaxed structure and formation energy", "method": {"name": "r²SCAN", "program": "dft", "known_error": "On compounds other than oxides and halides in our tests, it missed measured formation enthalpies by 0.06 eV per atom and volumes by 1.6% on average. Its competing phases and elements may have used any of our builds. Put on one zero, their energies agreed within 0.13 meV per atom in nine of ten, but about one magnetic run in fifty ended in another state."}, "notes": ["A learned potential took the relaxation's first steps, and DFT finished it. No distortion of lower symmetry was looked for, except any that an order of spins or orbitals brings, so the crystal may be unstable against one.", "The hull is built from a list of measured and predicted phases of these elements, in the same method. Most of those were relaxed by a learned potential and then loosely by DFT, which in a few left the potential's cell as it was.", "In our tests the cohesive energies of 22 transition metals missed by 0.4 eV per atom on average, and a compound carries its elements' errors in proportion.", "The states at the Fermi level are averaged over about 0.1 eV.", "The formation energy is relative to bcc Nb, graphite and orthorhombic S₈.", "Our list of phases has no other structure of this formula, so none was compared."], "structure": {"cell": {"a": 3.325, "c": 11.542}, "sites": [["Nb", "4f", "1/3", "2/3", 0.5941], ["C", "2a", 0, 0, 0], ["S", "2c", "1/3", "2/3", 0.25]], "relaxed_in": "r²SCAN", "before_relaxation": {"source": "a calculated one from the Materials Project", "space_group": "P6_3/mmc", "cell": {"a": 3.344, "c": 11.581}, "sites": [["Nb", "4f", "1/3", "2/3", 0.5947], ["C", "2a", 0, 0, 0], ["S", "2c", "1/3", "2/3", 0.25]]}}, "values": {"formation_energy_eV_per_atom": -0.942, "energy_above_hull_meV_per_atom": 18, "cohesive_energy_eV_per_atom": 6.8, "band_gap_eV": 0.0, "states_at_fermi_level_per_eV_per_atom": 0.44, "unenhanced_sommerfeld_coefficient_mJ_per_K2_per_mol_of_atoms": 1.03, "density_g_per_cm3": 6.91, "volume_Å3_per_atom": 13.81, "magnetic_order": "none", "dimensions_of_bonding": 3, "is_polar": false, "nearest_neighbours_Å": {"Nb–C": 2.21, "Nb–S": 2.63}, "neighbours": {"Nb": "3 C at 2.21 Å, 3 S at 2.63 Å and 9 Nb (3 at 2.90 and 6 at 3.33 Å) [NbC₃S₃ octahedron, angles 78 to 98°]", "C": "6 Nb at 2.21 Å", "S": "6 Nb at 2.63 Å"}, "lowest_mixture_of_other_formulas": [{"formula": "Nb6C5", "space_group": "P3_112", "share_of_atoms": 0.516, "formation_energy_eV_per_atom": -0.702, "structure_is_by_analogy": true}, {"formula": "Nb3S4", "space_group": "P6_3/m", "share_of_atoms": 0.438, "formation_energy_eV_per_atom": -1.303, "structure_is_from": "the Materials Project"}, {"formula": "Nb2C", "space_group": "Pnma", "share_of_atoms": 0.047, "formation_energy_eV_per_atom": -0.591, "structure_is_from": "the Materials Project"}], "energy_above_that_mixture_meV_per_atom": 18}, "measured": ["Measured: band gap 0 eV (a metal, no gap)."], "notes_on_the_results": {"notes": ["Through its 3 C and 3 S, Nb shares a face with 1 Nb, edges with 9 Nb, and corners with 9 Nb (Nb–C/S–Nb 137 to 180°).", "The relaxed crystal is itself among the listed phases, one from the Materials Project, and the Materials Project or the COD lists a sample in its space group.", "No lower state came from starting with parallel spins."]}, "run_times": {"relaxation_and_ground_state": ["r²SCAN single point, 5 runs (8 atoms): from 5 s (363 k-points, light settings) to 11 s (363 k-points, spin-polarised, light settings) on 4 vCPUs (Intel Xeon), summing to 44 s.", "r²SCAN relaxation, 2 runs (8 atoms): 13 s (484 k-points, 6 steps) and 18 s (1,125 k-points, 5 steps) on 4 vCPUs (Intel Xeon 6975P-C).", "r²SCAN single point with band energies (8 atoms, 576 k-points, bands at 184 k-points): 11 s on 4 vCPUs (AMD EPYC 9R45).", "Together these used 5.7 vCPU-minutes."]}}